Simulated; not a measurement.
{"formula": "LaY2MgN", "space_group": "P4/mmm", "property": "relaxed structure and formation energy", "method": {"name": "r²SCAN", "program": "dft", "known_error": "On compounds other than oxides and halides in our tests, it missed measured formation enthalpies by 0.06 eV per atom and volumes by 1.6% on average. Its competing phases and elements may have used any of our builds. Put on one zero, their energies agreed within 0.13 meV per atom in nine of ten, but about one magnetic run in fifty ended in another state."}, "notes": ["A learned potential took the relaxation's first steps, and DFT finished it. No distortion of lower symmetry was looked for, except any that an order of spins or orbitals brings, so the crystal may be unstable against one.", "The hull is built from a list of measured and predicted phases of these elements, in the same method. Most of those were relaxed by a learned potential and then loosely by DFT, which in a few left the potential's cell as it was.", "In our tests the cohesive energies of 22 transition metals missed by 0.4 eV per atom on average, and a compound carries its elements' errors in proportion.", "The states at the Fermi level are averaged over about 0.1 eV.", "Our list of phases has no other structure of this formula, so none was compared."], "structure": {"cell": {"a": 4.888, "c": 5.186}, "sites": [["La", "1a", 0, 0, 0], ["Y", "2e", 0, 0.5, 0.5], ["Mg", "1c", 0.5, 0.5, 0], ["N", "1b", 0, 0, 0.5]], "relaxed_in": "r²SCAN", "before_relaxation": {"source": "a calculated one from the Alexandria database", "space_group": "P4/mmm", "cell": {"a": 4.896, "c": 5.177}, "sites": [["La", "1a", 0, 0, 0], ["Y", "2e", 0, 0.5, 0.5], ["Mg", "1c", 0.5, 0.5, 0], ["N", "1b", 0, 0, 0.5]]}}, "values": {"formation_energy_eV_per_atom": -0.761, "energy_above_hull_meV_per_atom": 73, "cohesive_energy_eV_per_atom": 4.5, "band_gap_eV": 0.0, "states_at_fermi_level_per_eV_per_atom": 0.74, "unenhanced_sommerfeld_coefficient_mJ_per_K2_per_mol_of_atoms": 1.75, "density_g_per_cm3": 4.76, "volume_Å3_per_atom": 24.78, "magnetic_order": "none", "dimensions_of_bonding": 3, "is_polar": false, "nearest_neighbours_Å": {"Y–N": 2.44, "La–N": 2.59, "La–Mg": 3.46}, "neighbours": {"La": "2 N at 2.59 Å (180° apart), 4 Mg at 3.46 Å and 8 Y at 3.56 Å", "Y": "2 N at 2.44 Å (180° apart), 4 Y at 3.46 Å, 4 La at 3.56 Å and 4 Mg at 3.56 Å", "Mg": "4 La at 3.46 Å and 8 Y at 3.56 Å [cuboctahedron]", "N": "4 Y at 2.44 Å and 2 La at 2.59 Å [NY₄La₂ octahedron]"}, "lowest_mixture_of_other_formulas": [{"formula": "LaMg", "space_group": "Pm-3m", "share_of_atoms": 0.4, "formation_energy_eV_per_atom": -0.125, "structure_is_from": "the Materials Project"}, {"formula": "YN", "space_group": "Fm-3m", "share_of_atoms": 0.4, "formation_energy_eV_per_atom": -1.959, "structure_is_from": "the Materials Project"}, {"formula": "Y", "share_of_atoms": 0.2}], "energy_above_that_mixture_meV_per_atom": 73}, "notes_on_the_results": {"notes": ["The formation energy is relative to double hcp La, hcp Y (ferromagnetic in r²SCAN, unlike the real metal; the moments lower that metal by about 40 meV per Y atom), hcp Mg and N₂ molecules.", "No lower state came from starting with parallel or opposed spins."]}, "run_times": {"relaxation_and_ground_state": ["The learned potential PET-MAD, first guess at the structure, which DFT may not use (5 atoms): 9 s on 4 vCPUs (AMD EPYC).", "r²SCAN single point, 10 runs: from 5 s (5 atoms, 250 k-points, light settings) to 17 s (10 atoms, 128 k-points, spin-polarised, light settings) on 4 vCPUs (AMD EPYC), summing to 1.7 min.", "r²SCAN single point (10 atoms, 5×5×5 k-mesh, spin-polarised, light settings): 10 s on 16 vCPUs (Intel Xeon).", "r²SCAN relaxation (5 atoms, 320 k-points, 5 steps): 11 s on 4 vCPUs (AMD EPYC).", "r²SCAN single point with band energies (5 atoms, 360 k-points, bands at 165 k-points): 10 s on 4 vCPUs (AMD EPYC).", "Together these used 11 vCPU-minutes."]}}